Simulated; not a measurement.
{"formula": "SrPd5Au7", "space_group": "Imm2", "property": "Bader charges", "method": {"name": "r²SCAN, with Bader's analysis of the density", "program": "our DFT code", "known_error": "In our tests on over 100 crystals, our DFT code's and VASP's mean charges of an element differed by 0.01 e in the median, and by about 0.3 e at most, in perchlorates, where our DFT code's match a calculation with all the electrons."}, "notes": ["Sites are numbered by element in the order of the structure's list, and are given only where an element's atoms differ by 0.05 e or more.", "A Bader charge is not an oxidation state: in a salt it's usually smaller, and in an alloy it also counts how the atoms share the space.", "Our own script averages the atoms' charges, and gives any maximum of the density on a bond between two like atoms of a non-metal or metalloid to those atoms.", "Electrons between the atoms, as in an electride, count as an atom's unless the density has a maximum there.", "The values leave out spin–orbit coupling."], "values": {"mean_charges_e": {"Sr": 1.5, "Pd": -0.05, "Au": -0.18}, "charges_of_unlike_sites_e": {"Au1": -0.12, "Au2": -0.17, "Au3": -0.21, "Au4": -0.24, "Au5": -0.14}, "mean_basin_volumes_Å3": {"Sr": 17.4, "Pd": 16.0, "Au": 19.7}}, "structure": {"cell": {"a": 5.475, "b": 9.284, "c": 9.271}, "sites": [["Sr", "2a", 0, 0, 0], ["Pd", "2b", 0, 0.5, 0.2681], ["Pd", "8e", 0.2501, 0.2495, 0.7501], ["Au", "2a", 0, 0, 0.3447], ["Au", "2a", 0, 0, 0.6621], ["Au", "2b", 0, 0.5, 0.7218], ["Au", "4d", 0, 0.284, 0.4987], ["Au", "4d", 0, 0.3459, 0.0012]], "relaxed_in": "r²SCAN", "starting_structure": "a calculated one from the Alexandria database"}, "ground_state": {"method": "r²SCAN", "program": "our DFT code", "energy_above_hull_meV_per_atom": 39, "magnetic_order": "none"}, "run_times": {"this_property": ["Our DFT code, r²SCAN single point with Bader charges (13 atoms, 384 k-points): 36 s on 16 vCPUs (Intel Xeon)."]}}